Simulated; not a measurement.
{"formula": "CaLa2GaN", "space_group": "P4/mmm", "property": "relaxed structure and formation energy", "method": {"name": "r²SCAN+rVV10", "program": "dft", "known_error": "On compounds with a large volume per atom in our tests, it missed measured formation enthalpies by 0.06 eV per atom and volumes by 1.7% on average. Its competing phases and elements may have used one too. Put on one zero, their energies agreed within 0.13 meV per atom in nine of ten, but about one magnetic run in fifty ended in another state."}, "notes": ["A learned potential took the relaxation's first steps, and DFT finished it. No distortion of lower symmetry was looked for, except any that an order of spins or orbitals brings, so the crystal may be unstable against one.", "The hull is built from a list of measured and predicted phases of these elements, in the same method. Most of those were relaxed by a learned potential and then loosely by DFT, which in a few left the potential's cell as it was.", "The states at the Fermi level are averaged over about 0.1 eV.", "Our list of phases has no other structure of this formula, so none was compared."], "structure": {"cell": {"a": 5.063, "c": 4.819}, "sites": [["Ca", "1a", 0, 0, 0], ["La", "2e", 0, 0.5, 0.5], ["Ga", "1c", 0.5, 0.5, 0], ["N", "1b", 0, 0, 0.5]], "relaxed_in": "r²SCAN+rVV10", "before_relaxation": {"source": "a calculated one from the Alexandria database", "space_group": "P4/mmm", "cell": {"a": 5.078, "c": 4.868}, "sites": [["Ca", "1a", 0, 0, 0], ["La", "2e", 0, 0.5, 0.5], ["Ga", "1c", 0.5, 0.5, 0], ["N", "1b", 0, 0, 0.5]]}}, "values": {"formation_energy_eV_per_atom": -0.954, "energy_above_hull_meV_per_atom": 0, "cohesive_energy_eV_per_atom": 4.65, "band_gap_eV": 0.0, "states_at_fermi_level_per_eV_per_atom": 0.32, "unenhanced_sommerfeld_coefficient_mJ_per_K2_per_mol_of_atoms": 0.76, "density_g_per_cm3": 5.4, "volume_Å3_per_atom": 24.7, "magnetic_order": "none", "dimensions_of_bonding": 3, "is_polar": false, "nearest_neighbours_Å": {"Ca–N": 2.41, "La–N": 2.53, "La–Ga": 3.49}, "neighbours": {"Ca": "2 N at 2.41 Å (180° apart), 8 La at 3.49 Å and 4 Ga at 3.58 Å", "La": "2 N at 2.53 Å (180° apart), 4 Ca at 3.49 Å, 4 Ga at 3.49 Å and 4 La at 3.58 Å", "Ga": "8 La at 3.49 Å and 4 Ca at 3.58 Å [cuboctahedron]", "N": "2 Ca at 2.41 Å and 4 La at 2.53 Å [NCa₂La₄ octahedron]"}, "lowest_mixture_of_other_formulas": [{"formula": "CaLaGa", "space_group": "P6_3/mmc", "share_of_atoms": 0.6, "formation_energy_eV_per_atom": -0.518, "structure_is_from": "Alexandria"}, {"formula": "LaN", "space_group": "I4mm", "share_of_atoms": 0.4, "formation_energy_eV_per_atom": -1.593, "structure_is_from": "our own calculations"}], "energy_above_that_mixture_meV_per_atom": -6}, "notes_on_the_results": {"notes": ["The formation energy is relative to fcc Ca, double hcp La, α-Ga and N₂ molecules.", "The LaN in the mixture lies 10 meV per atom below a measured form, which is in space group Fm-3m (COD 1537959).", "No lower state came from starting with parallel spins."]}, "run_times": {"relaxation_and_ground_state": ["The learned potential PET-MAD, first guess at the structure, which DFT may not use (5 atoms): 10 s on 4 vCPUs (Intel Xeon).", "r²SCAN+rVV10 single point, 5 runs (5 atoms): from 6 s (250 k-points, light settings) to 14 s (250 k-points, spin-polarised, light settings) on 4 vCPUs (AMD EPYC), summing to 54 s.", "r²SCAN+rVV10 relaxation (5 atoms, 320 k-points, 4 steps): 12 s on 4 vCPUs (AMD EPYC).", "r²SCAN+rVV10 single point with band energies (5 atoms, 360 k-points, bands at 183 k-points): 15 s on 4 vCPUs (AMD EPYC).", "Together these used 6.1 vCPU-minutes."]}}